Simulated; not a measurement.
{"formula": "Ca4P6O19", "space_group": "P-1", "property": "point defect", "of": {"defect": "La on Ca's site", "site": ["Ca", "2i", 0.1878, 0.0094, 0.6348]}, "method": {"name": "HSE06 supercell at one k-point, with the atoms held where r²SCAN left them after a search in PBEsol, and corrected for its size", "program": "VASP 6.6.1, with our DFT code for the band gap and the permittivities, and pydefect 0.10.1 for the correction"}, "notes": ["VASP then ran HSE06 on five of the defect's structures and on the perfect cell, with the atoms held. Those are the states that were stable in r²SCAN or might become so, with any other spin that lay lowest in PBEsol but that neither of the two could hold, and the hybrid hasn't tested any other charge. The valence-band top is the perfect cell's highest level, moved by r²SCAN's step from its k-point to the true top, and the gap of 7.4 eV is HSE06's by our DFT code.", "This La has its usual valence at a charge of +1, so at −3 the last electrons may be trapped on the host's atoms beside it. Only the nearest neighbours are listed, so longer bonds may be left out.", "The remaining notes are on the crystal's structure and ground state.", "The gap in r²SCAN is typically 20 to 30% too narrow, by our tests."], "caution": "Some of these results are doubtful; see the notes after them.", "structure": {"cell": {"a": 6.872, "b": 9.173, "c": 12.82, "alpha": 109.59, "beta": 99.91, "gamma": 91.63}, "sites": [["Ca", "2i", 0.0264, 0.1837, 0.1478], ["Ca", "2i", 0.0986, 0.6484, 0.3338], ["Ca", "2i", 0.1878, 0.0094, 0.6348], ["Ca", "2i", 0.3537, 0.8716, 0.1223], ["P", "2i", 0.125, 0.1875, 0.88], ["P", "2i", 0.2049, 0.6307, 0.6212], ["P", "2i", 0.2728, 0.0526, 0.3754], ["P", "2i", 0.2857, 0.4621, 0.0923], ["P", "2i", 0.3733, 0.3314, 0.5833], ["P", "2i", 0.465, 0.759, 0.8496], ["O", "2i", 0.0023, 0.1172, 0.9436], ["O", "2i", 0.0061, 0.7753, 0.2126], ["O", "2i", 0.0496, 0.5941, 0.6795], ["O", "2i", 0.1113, 0.0958, 0.2973], ["O", "2i", 0.1286, 0.4324, 0.1523], ["O", "2i", 0.1601, 0.7245, 0.5462], ["O", "2i", 0.1792, 0.9681, 0.4417], ["O", "2i", 0.2197, 0.2677, 0.6307], ["O", "2i", 0.2404, 0.35, 0.9652], ["O", "2i", 0.2891, 0.0892, 0.8369], ["O", "2i", 0.2887, 0.477, 0.5504], ["O", "2i", 0.3066, 0.8138, 0.9163], ["O", "2i", 0.3355, 0.6204, 0.0943], ["O", "2i", 0.3502, 0.1336, 0.1202], ["O", "2i", 0.3892, 0.2156, 0.4635], ["O", "2i", 0.3902, 0.7255, 0.7181], ["O", "2i", 0.4241, 0.6185, 0.3492], ["O", "2i", 0.4378, 0.9725, 0.3201], ["O", "2i", 0.4901, 0.4047, 0.1422]], "relaxed_in": "r²SCAN", "starting_structure": "a calculated one from the Materials Project"}, "values": {"host_band_gap_eV": 7.43, "stable_charges": null, "transition_levels": [{"charges": "+1/-3", "above_valence_band_eV": null, "below_conduction_band_eV": null}]}, "ground_state": {"method": "r²SCAN", "program": "our DFT code", "energy_above_hull_meV_per_atom": 1, "magnetic_order": "none"}, "notes_on_the_results": {"notes": ["Charges from +1 to −3 were calculated, in a supercell of 116 atoms whose images lie 11.3 Å apart. There, at one mean-value k-point, away from Γ, VASP relaxed 22 defect structures with PBEsol, and then, with r²SCAN, the best at each charge that the defect held. A relaxation stops, often at its first step in the second functional, once it is predicted to gain under 4 meV more in the first or 8 meV in the second, and that gain is counted. One that runs out of steps may have up to 50 meV left. The size correction (after Kumagai and Oba) uses a static permittivity of 6.1 to 10.7 by axis. Of three sites it is on the one that is lowest at a charge of +1, by 0.09 and 0.36 eV in PBEsol. Its other charges were started only there, and on another site its levels may differ. Of the four sites that Ca has, only three were calculated.", "The study in r²SCAN has these doubts. The closed shell at a charge of −1 came out unstable beside a stable open one, from whose structure it wasn't started. So a lower form or spin of it may have been missed, and its energy and levels aren't settled. The hybrid ran only on its structures, so a level beside a charge of −1 isn't settled here either.", "As the Fermi level rises through the gap, the defect's charge seems to go from +1 to −3. (+1/−3) isn't settled, and came out 5.18 eV above the valence-band top and 2.26 eV below the conduction-band bottom. It takes more than one electron at once (negative U), and there the charge 0 lies 1.00 eV higher, −1 lies 0.43 eV higher and −2 lies 0.03 eV higher.", "Counting from the valence-band top, the study from r²SCAN's energies, in the same gap, has (+1/−2) at 5.04 eV; (−2/−3) at 5.18 eV. Not all of that study's levels are settled.", "At a charge of +1, it has 8 O at 2.41 to 2.63 Å, where Ca had 8 O at 2.37 to 2.82 Å. At a charge of −3, it has 8 O at 2.40 to 2.75 Å, where Ca had 8 O at 2.37 to 2.82 Å, and 2 P atoms have moved 0.8 to 1.0 Å off their sites.", "At a charge of −3 at least one starting structure didn't settle, or rearranged the whole cell, and is left out. Where La has a partly filled d or f shell, its levels are less sure, since its structures and spins come from semilocal functionals, and a hybrid too can misplace such a shell.", "HSE06 often makes so wide a gap too narrow, by a few tenths of an eV or, in the widest, by over 2 eV, so levels may lie further from one edge or both than is given, and one just inside the true gap may be missed."], "on_the_method": {"known_error": "Twenty donors' levels were 0.13 eV from measured ones on average, but the eight deeper than 0.1 eV were 0.3 off and the worst 1.2."}}, "run_times": {"this_property": ["Our DFT code, r²SCAN single point (58 atoms, 18 k-points): 13 s on 16 vCPUs (AMD EPYC).", "Our DFT code, HSE06 single point with band energies (58 atoms, 12 k-points, bands at 1 k-point): 4.4 min on 32 vCPUs (AMD EPYC).", "Our DFT code, r²SCAN single point with band energies (58 atoms, 36 k-points, bands at 4 k-points): 26 s on 16 vCPUs (AMD EPYC).", "Our DFT code, r²SCAN DFPT Γ-point phonons, permittivity and Born charges with their ground state (58 atoms, 18 k-points, further k-points of its own for the field's response): 5.6 min on 16 vCPUs (AMD EPYC).", "pydefect, finite-size charge corrections, 27 runs: 2 to 3 s each on 4 vCPUs, summing to 61 s.", "Its runs, timed or not, include those on the perfect crystal, and the semilocal search for the defect's structures."]}}